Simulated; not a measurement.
{"fragment": "Si2H6", "formula": "Si2H6", "face": "TiSi(210)", "about": "Part of a network of reactions for the thermal atomic layer deposition of TiSi on itself. The slab was cut from the crystal at rev-vdW-DF2's lattice (a = 6.520, b = 3.632, c = 4.994 Å), and is 8.2 Å thick, with its lowest 56% of atoms held and Si outermost. In rev-vdW-DF2 it had the lowest surface energy of 38 endings of 9 low-index faces that aren't polar, each in its smallest cell, at chemical potentials midway between those of the film's equilibria with its two neighbouring solids. In rev-vdW-DF2's tests of this slab with Cl, CO and an adatom, a finer k-mesh than the energies' moved an energy of adsorption by up to 0.005 eV (0.3%), a wider cell (where the site was the same) by 0.006 eV (0.4%), and more held layers by 0.03 eV (1.6%), where the percentages are of those energies' mean size.", "method": "Plane-wave PAW DFT. rev-vdW-DF2 made the structures and vibrations, from starts that learned potentials proposed, and r²SCAN+rVV10, optB88-vdW and RPBE are single points on those structures. optB88-vdW is close kin to rev-vdW-DF2, so their agreement shows little, and RPBE has no dispersion, so it binds large fragments too weakly. A star marks what is adsorbed. Each fragment is alone in its cell on a clean face, where a film that grows is crowded and rough. Energies are electronic, with no zero-point energy unless they say so. The slab is Ti32Si32, with its lowest 36 atoms held, in a cell of 0.97 nm² by 25 Å, with a dipole correction. Its k-mesh is 2×2 shifted for structures and 3×3 shifted for energies, which are extrapolated from a Gaussian smearing of 0.2 eV. Each energy had a search for lower electronic states. rev-vdW-DF2's also tested for a magnet, and the other methods have spin only where it found one. Free molecules and solids were relaxed in rev-vdW-DF2 too, in cells and meshes of their own, and each method has one cutoff for them and the slab. Atoms count as bonded within 1.22 times the sum of their covalent radii plus 0.1 Å, and hollows of different stacking aren't told apart. Wavenumbers are with the slab held still, so by the reduced mass the stretch of a bond to one of its atoms is too low, by up to about half where that atom is much the lighter.", "search": "The learned potential PET-MAD relaxed 40 starts, which were made by bringing the free molecule down onto the face, and as that could put its centre on the slab, 24 more that were docked. It then tried 16 changes to the lowest. Another learned potential relaxed 96 more starts. DFT relaxed 6 of the proposed structures. Its state came from none of those searches' starts, but from a second search or a saddle's descent.", "known_errors": ["Against 9 binding energies of H, O and small molecules on Ru, Rh and Ir, derived from measurements, the mean absolute error was 0.33 eV (29% of the mean size) in rev-vdW-DF2, 0.49 (43%) in r²SCAN+rVV10, 0.33 (29%) in optB88-vdW and 0.29 (25%) in RPBE. In rev-vdW-DF2, all of them were too strong. RPBE's error is mostly that of NH₃ and two alkanes, which it binds too weakly or not at all. In rev-vdW-DF2, 7 differences between them of over 0.2 eV (0.61 on average) were 25% off, and 100% had the right sign. So rev-vdW-DF2 missed our pass mark (0.2 eV and 25%, with differences under 50% off and 85% right in sign). Trends between faces are barely tested. No measured case had a halogen, a precursor or a large ligand, or was on Mo or a compound.", "A random 75 early fragments were searched again, about three times as hard and from another seed. In rev-vdW-DF2 that found a state over 0.1 eV lower (3% of a mean formation energy) in 6 of them, by at most 0.8 eV. The larger ones among them had had about 50 to 65 starts on PET-MAD, where later ones have 112."], "in_rev-vdW-DF2": {"bonded": "Si to 1 Si and 2 Ti; H to 1 Ti (×2); Si to 2 Ti", "bonds_to_the_slab_Å": {"Si1–Ti(s)": [2.7, 2.72], "Si1–Si(s)": [2.83], "H2–Ti(s)": [1.87], "Si5–Ti(s)": [2.69, 2.71], "H6–Ti(s)": [1.89]}, "own_bonds_Å": {"Si1–H2": 1.61, "Si1–H3": 1.5, "Si1–H4": 1.5, "Si1–Si5": 2.69, "Si5–H6": 1.61, "Si5–H7": 1.5, "Si5–H8": 1.51}, "bader_charge_e": -0.78, "bader_charges_e": {"Si1": 1.54, "H2": -0.64, "H3": -0.64, "H4": -0.63, "Si5": 1.5, "H6": -0.64, "H7": -0.63, "H8": -0.65}, "work_function_eV": {"clean": 4.59, "with_it": 4.96}, "d_band_centre_of_the_bonded_atoms_when_clean_eV": 1.03, "largest_move_of_a_slab_atom_Å": 0.14, "wavenumbers_cm-1": "112 128 167 230 243 264 386 425 488 495 646 669 778 805 890 918 1276 1293 1524 1548 2056 2059 2073 2078", "poses_and_their_eV_above_it_on_the_structures_mesh": [["Si to 1 Si and 2 Ti; H to 1 Ti (×2); Si to 2 Ti", 0.0], ["H to 1 Ti (×3); Si to 1 Si and 2 Ti", 0.36], ["Si to 1 Si and 2 Ti; H to 1 Ti (×3); Si to 1 Ti", 0.4], ["Si to 1 Si and 2 Ti; H to 1 Ti (×3)", 0.54], ["Si to 1 Si and 2 Ti; H to 1 Ti (×3)", 0.58], ["H to 1 Ti (×3); Si to 1 Si and 2 Ti", 0.59]]}, "run_times": ["a search for a fragment's poses with the learned potential PET-MAD (72 atoms): 261 s on 16 vCPUs (Intel Xeon).", "relaxations with a learned potential, and not DFT (72 atoms): 23 s on one shared H100.", "rev-vdW-DF2 relaxation of a slab, 7 runs (64 to 72 atoms): 19 to 84 s each on 16 vCPUs (AMD EPYC, Intel Xeon).", "rev-vdW-DF2 single point on a slab, with a search for lower electronic states, 3 runs (64 to 72 atoms): 60 to 529 s each on 16 vCPUs (AMD EPYC, Intel Xeon).", "r²SCAN+rVV10 single point on a slab, with a search for lower electronic states, 2 runs (64 to 72 atoms): 289 to 346 s each on 16 vCPUs (Intel Xeon).", "optB88-vdW single point on a slab, with a search for lower electronic states, 2 runs (64 to 72 atoms): 42 to 72 s each on 16 vCPUs (Intel Xeon).", "RPBE single point on a slab, with a search for lower electronic states, 2 runs (64 to 72 atoms): 24 to 32 s each on 16 vCPUs (AMD EPYC, Intel Xeon).", "rev-vdW-DF2 force constants of an adsorbate by finite differences in the DFT code, 2 runs (72 atoms): 188 to 272 s each on 16 vCPUs (AMD EPYC, Intel Xeon)."]}